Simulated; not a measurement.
{"formula": "Cd3ZnTe4", "space_group": "P-43m", "property": "core-level shift in X-ray photoemission", "of": {"line": "Cd 3d", "reference": "cadmium, in space group 194"}, "method": {"name": "r²SCAN without spin–orbit coupling, with a core electron taken out of one atom in a supercell of 32 atoms, and the valence electrons relaxed (ΔSCF). Our own script subtracts the reference crystal's result", "program": "VASP 6.6.1, with our DFT code and pydefect 0.10.1 for a charged supercell's images", "known_error": "In our tests on 31 lines of mostly covalent crystals with a gap and no oxygen or halogen, it missed the measured shifts by 0.3 eV on average, usually too high, and by about 0.9 in diamond, AlN and ZnS, while in ionic oxides most shifts were about 1 eV too high."}, "notes": ["The hole leaves the supercell charged. The screening part includes a correction of +0.27 eV for its periodic images, with the electrons' permittivity of 7.6 that our DFT code gives in r²SCAN.", "Counted from the valence band's top, as the known error's measurements of such crystals are too, a shift tells as much of that top as of the atom's charge. Counted from the Fermi level, as most spectra are, the line would lie higher by up to that top's real distance from the conduction band. The top is r²SCAN's, whose error differs between kinds of state, so a small shift between two crystals with unlike tops may be the functional's.", "If the valence band's top is mainly of the p states of Te, spin–orbit coupling would raise it, and the shift with it, by tenths of an eV.", "A positive shift is a higher binding energy than the reference's. The initial-state part is from the level's depth in the ground state, and the screening part is positive where the hole is screened less well than in the reference. Satellites, vibrations and surfaces are left out.", "The level's depth is from the crystal's own cell, and the screening part from two runs of the supercell with the same settings, with the hole and without. There the hole's atom is a species of its own, and the others may have softer PAW files.", "The reference was calculated at its measured structure.", "The remaining notes are on the crystal's structure and ground state.", "The gap in r²SCAN+rVV10 is typically 20 to 30% too narrow, by our tests.", "With spin–orbit coupling a gap in r²SCAN+rVV10 is usually too narrow, so it needn't be nearer the real one than the gap without."], "structure": {"cell": {"a": 6.406}, "sites": [["Cd", "3c", 0, 0.5, 0.5], ["Zn", "1a", 0, 0, 0], ["Te", "4e", 0.2393, 0.2393, 0.2393]], "relaxed_in": "r²SCAN+rVV10", "starting_structure": "an ordered model of a disordered alloy, made by putting other elements into a structure from the Materials Project or the Crystallography Open Database and relaxing it with the learned potential PET-OMat"}, "values": {"binding_energy_from_the_valence_band_top_eV": 404.64, "binding_energy_shift_eV": -0.56, "initial_state_part_eV": -1.35, "screening_part_eV": 0.79, "counted_from": "the valence band's top", "reference_counted_from": "the Fermi level"}, "ground_state": {"method": "r²SCAN+rVV10", "program": "our DFT code", "energy_above_hull_meV_per_atom": 8, "magnetic_order": "none"}, "run_times": {"this_property": ["Our DFT code, r²SCAN DFPT permittivity and Born charges with their ground state (8 atoms, 5×5×5 k-mesh, 7×7×7 k-mesh for the density and further k-points of its own for the field's response): 44 s on 16 vCPUs (AMD EPYC).", "pydefect, image-charge correction: 2 s on 4 vCPUs (AMD EPYC).", "Its runs, timed or not, include those on its reference."]}}